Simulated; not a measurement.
{"material": "amorphous La₅₃Hf₄₇ oxide", "family": "optical oxide films and glasses", "design": {"base": "La", "second": "Hf", "second_percent": 47, "third": null, "third_percent": 0, "fourth": null, "fourth_percent": 0}, "nominal_atomic_percent": {"Hf": 17.18, "La": 19.38, "O": 63.44}, "method": "One cell of this glass, which learned potentials quenched from the melt and DFT then relaxed. One cell's values scatter about the glass's. Springs kept the hot anions from pairing. So fast a quench leaves more disorder than a real glass has, and the composition may really crystallise or unmix. VASP then calculated the cells in r²SCAN+rVV10 at one k-point, without spin. A learned potential proposes how the ions follow a strain or a field, and directions in which it slides are pinned. That can leave one cell's modulus a fifth too high. The moduli are Voigt's averages, an upper bound. Neighbours are counted within 1.32 times the cation's usual distance to its three nearest anions, and their means are over the cations. The mean bond length averages each kind of bond's median. The formation energy is from the elements' crystals and molecules, with no correction. The electrons' responses are plain r²SCAN's. The spectrum is of independent electrons on a finer mesh, with the empty bands raised by HSE06's shift. Tauc's line is fitted where α is 30,000 to 200,000 per cm, and no gap is given where it ends well below the cells' lowest transitions. The index is at 633 nm, from ε∞ in a finite field, with that spectrum's dispersion.", "check_against_measurements": {"summary": "Against measurements on dense films and bulk glasses of oxides and oxynitrides, this method's mean error, and its root-mean-square error in a change, were: density 1% low and 5% (45 cases); Young's modulus 18% low and 21% (29 cases); index 1% high and 3% (34 cases); dielectric constant κ 3% low and 37% (76 cases); Tauc gap 13% low and 23% (31 cases, and 1 with no value). Over amorphous materials of all sorts, they were 1% high and 2% for 50 bond lengths, and 1% high and 13% for 53 coordination numbers. No formation energy or thermal conductivity was compared.", "properties": {"density": {"bar": "met", "least_change_taken_as_resolved": "12%"}, "Young's modulus": {"bar": "missed, with an error in a change of 21% (23% among films), against a bar of 11% and 64% for predicting no change", "least_change_taken_as_resolved": "26%"}, "refractive index": {"bar": "missed, with an error in a change of 4.1% among films, against a bar of 3.5% and 19% for predicting no change", "least_change_taken_as_resolved": "7%"}, "dielectric constant κ": {"bar": "missed, with an error in a change of 37% (45% among films), against a bar of 15% and 90% for predicting no change", "least_change_taken_as_resolved": "57%"}, "Tauc gap": {"bar": "missed, with an error in a change of 23%, against a bar of 9% and 39% for predicting no change", "least_change_taken_as_resolved": "26%"}, "mean bond length": {"bar": "missed, with an error in a change of 2.7% among films, against a bar of 2% and 22% for predicting no change", "least_change_taken_as_resolved": "4%"}, "mean coordination number": {"bar": "missed, with an error in a change of 13% (15% among films), against a bar of 10% and 69% for predicting no change", "least_change_taken_as_resolved": "17%"}}}, "known_limit": "In the comparison with measurements, five of nine films with much La or Zr had a calculated κ of 1.6 to 1.8 times the measured one, though two of LaLuO₃ had a third too little. So a rise in κ that comes from adding either may not be real.", "atoms_in_the_cell": {"Hf": 17, "La": 20, "O": 64}, "density_g_per_cm3": 7.77, "youngs_modulus_gpa": 109.462, "mean_coordination": 6.757, "mean_bond_length_angstrom": 2.349, "formation_energy_ev_per_atom": -3.762, "bulk_modulus_gpa": 98.619, "shear_modulus_gpa": 41.62, "failures": [], "structure_from_the_learned_potential": {"cubic_cell_side_angstrom": 11.467, "positions_angstrom": {"Hf": [[2.42, 6.27, 5.015], [10.587, 1.248, 7.268], [1.41, 3.316, 10.233], [4.251, 8.494, 3.2], [0.906, 8.912, 10.173], [9.418, 9.499, 5.583], [3.962, 8.567, 7.536], [5.88, 5.96, 9.165], [6.444, 6.455, 0.638], [7.882, 3.949, 2.963], [1.701, 3.018, 5.051], [11.446, 0.492, 10.129], [8.931, 2.499, 0.303], [7.343, 0.754, 9.149], [9.608, 10.584, 0.831], [4.583, 5.09, 3.355], [6.47, 10.479, 5.928]], "La": [[5.19, 2.931, 11.336], [6.829, 0.656, 2.698], [0.395, 6.275, 7.912], [7.733, 8.42, 2.777], [3.678, 4.116, 7.618], [5.877, 9.623, 11.04], [2.998, 5.978, 11.215], [6.911, 2.63, 5.889], [3.679, 0.335, 4.414], [0.569, 8.53, 2.574], [8.621, 4.217, 8.732], [10.576, 1.099, 3.743], [10.044, 6.098, 0.49], [10.227, 5.651, 4.798], [1.067, 9.517, 6.338], [0.817, 3.906, 2.024], [6.537, 6.492, 5.946], [2.228, 0.33, 1.324], [8.91, 8.603, 8.957], [3.805, 0.349, 8.56]], "O": [[1.741, 4.706, 6.252], [6.158, 0.517, 7.498], [0.645, 1.846, 0.098], [8.647, 1.914, 7.74], [4.567, 4.541, 9.811], [7.564, 6.71, 8.296], [4.431, 6.632, 7.897], [9.652, 3.711, 1.89], [1.718, 10.874, 10.454], [9.23, 0.914, 1.792], [9.508, 0.788, 10.713], [5.64, 6.868, 3.718], [11.399, 11.179, 8.199], [1.666, 8.052, 0.253], [11.157, 9.705, 4.46], [5.883, 3.652, 3.603], [5.103, 7.16, 10.619], [1.852, 8.393, 8.419], [11.227, 6.185, 2.528], [0.692, 4.987, 0.013], [7.016, 5.169, 10.717], [4.421, 9.643, 9.155], [3.288, 10.507, 6.685], [7.856, 5.871, 2.035], [10.118, 5.083, 7.17], [11.341, 3.588, 4.185], [7.982, 4.786, 4.859], [2.621, 4.384, 3.648], [1.678, 1.603, 3.386], [6.282, 4.402, 7.559], [5.913, 0.802, 4.918], [7.586, 10.345, 1.343], [0.61, 7.036, 5.46], [5.409, 8.359, 1.587], [9.69, 4.055, 10.71], [10.651, 9.985, 10.576], [2.88, 2.353, 9.224], [10.486, 8.619, 7.115], [8.078, 9.925, 7.045], [7.175, 2.755, 1.368], [4.466, 0.775, 2.09], [8.691, 7.7, 4.867], [5.548, 0.691, 10.211], [0.525, 1.698, 5.997], [5.234, 9.853, 4.251], [4.3, 5.409, 5.423], [2.73, 9.848, 2.874], [7.861, 10.292, 4.379], [9.821, 8.708, 1.683], [7.69, 10.398, 9.817], [11.433, 2.242, 8.994], [5.723, 8.733, 6.619], [8.294, 2.208, 4.034], [10.942, 7.405, 9.846], [3.062, 8.04, 5.689], [2.914, 6.913, 3.134], [9.859, 0.14, 5.767], [1.928, 4.979, 9.135], [7.695, 7.847, 11.377], [7.501, 2.477, 10.206], [11.461, 10.883, 1.718], [3.391, 2.27, 5.925], [4.824, 5.266, 1.32], [2.81, 3.485, 0.308]]}}, "structure_relaxed_by_dft": {"cubic_cell_side_angstrom": 11.347, "positions_angstrom": {"Hf": [[2.377, 6.183, 4.895], [10.516, 1.293, 7.131], [1.343, 3.299, 10.15], [4.161, 8.374, 3.277], [0.924, 8.876, 10.027], [9.324, 9.408, 5.572], [3.94, 8.495, 7.41], [5.783, 5.871, 9.111], [6.372, 6.398, 0.679], [7.834, 3.881, 2.941], [1.67, 2.937, 5.033], [11.248, 0.515, 9.986], [8.937, 2.482, 0.267], [7.338, 0.741, 9.1], [9.458, 10.403, 0.775], [4.536, 4.966, 3.324], [6.419, 10.402, 5.88]], "La": [[5.161, 2.877, 11.276], [6.778, 0.658, 2.663], [0.412, 6.275, 7.803], [7.585, 8.339, 2.821], [3.605, 4.085, 7.557], [5.727, 9.572, 10.977], [2.948, 6.009, 11.181], [6.86, 2.589, 5.862], [3.64, 0.32, 4.333], [0.597, 8.486, 2.549], [8.538, 4.21, 8.635], [10.487, 0.937, 3.679], [9.929, 6.103, 0.538], [10.108, 5.607, 4.763], [1.072, 9.561, 6.237], [0.738, 3.806, 2.051], [6.454, 6.388, 5.916], [2.229, 0.529, 1.199], [8.797, 8.479, 8.898], [3.802, 0.417, 8.412]], "O": [[1.668, 4.668, 6.181], [6.13, 0.537, 7.427], [0.266, 1.938, 0.112], [8.569, 1.936, 7.646], [4.424, 4.522, 9.795], [7.485, 6.599, 8.235], [4.356, 6.566, 7.805], [9.604, 3.689, 1.879], [1.68, 10.861, 10.298], [9.131, 0.867, 1.697], [9.278, 0.745, 10.46], [5.598, 6.73, 3.666], [11.228, 11.074, 8.074], [1.724, 8.074, 0.242], [11.02, 9.729, 4.388], [5.831, 3.53, 3.537], [5.061, 7.138, 10.521], [1.854, 8.362, 8.261], [11.133, 6.126, 2.577], [0.829, 4.963, 0.113], [6.9, 5.077, 10.643], [4.34, 9.562, 9.036], [3.336, 10.408, 6.526], [7.806, 5.817, 2.055], [10.024, 5.065, 7.083], [11.157, 3.453, 4.286], [7.884, 4.708, 4.853], [2.569, 4.297, 3.629], [1.684, 1.618, 3.299], [6.158, 4.318, 7.536], [5.835, 0.805, 4.854], [7.462, 10.2, 1.337], [0.655, 7.089, 5.365], [5.308, 8.215, 1.6], [9.679, 4.077, 10.576], [10.518, 9.872, 10.41], [2.779, 2.342, 9.083], [10.424, 8.543, 7.066], [8.015, 9.865, 7.034], [7.164, 2.738, 1.341], [4.461, 0.757, 1.921], [8.578, 7.612, 4.882], [5.509, 0.693, 10.112], [0.69, 1.379, 5.87], [5.275, 9.747, 4.168], [4.246, 5.318, 5.367], [2.701, 9.776, 2.953], [7.825, 10.216, 4.335], [9.708, 8.58, 1.684], [7.581, 10.233, 9.79], [11.313, 2.266, 8.845], [5.729, 8.635, 6.558], [8.262, 2.157, 3.983], [10.883, 7.33, 9.785], [3.2, 7.959, 5.422], [2.852, 6.779, 2.992], [9.688, 0.172, 5.728], [1.857, 4.965, 9.079], [7.695, 7.702, 11.265], [7.451, 2.49, 10.107], [11.34, 10.753, 1.61], [3.381, 2.245, 5.917], [4.745, 5.145, 1.29], [2.676, 2.986, 0.388]]}}, "run_times": ["melt and quench on the learned potential PET-MAD-S 1.6 (with VASP's single points, to correct its pressure), 6 runs (96 to 104 atoms): 5,594 to 16,414 s each on 4 vCPUs (AMD EPYC, Intel Xeon).", "r²SCAN+rVV10 relaxation in VASP, 6 runs (96 to 104 atoms): 722 to 2,689 s each on 16 vCPUs (AMD EPYC).", "r²SCAN response to a field in VASP, 4 runs (101 to 104 atoms): 2,859 to 4,791 s each on 16 vCPUs (AMD EPYC, Intel Xeon).", "r²SCAN response to a field in VASP (again, by damped steps, as the Born charges had missed their sum rule) (101 atoms): 3,139 s on 16 vCPUs (AMD EPYC).", "r²SCAN+rVV10 force constants in VASP, 4 runs (101 to 104 atoms): 1,064 to 2,738 s each on 16 vCPUs (AMD EPYC, Intel Xeon).", "r²SCAN+rVV10 elastic constants in VASP, 6 runs (96 to 104 atoms): 2,030 to 4,405 s each on 16 vCPUs (AMD EPYC, Intel Xeon).", "HSE06 levels in VASP, 4 runs (101 to 104 atoms): 314 to 857 s each on 16 vCPUs (AMD EPYC).", "r²SCAN optical spectrum in VASP, 4 runs (101 to 104 atoms): 1,034 to 2,179 s each on 16 vCPUs (AMD EPYC)."]}